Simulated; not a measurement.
{"formula": "NiCO3", "space_group": "R-3c", "property": "relaxed structure and ground state", "method": {"name": "r²SCAN", "program": "VASP 6.6.1", "in_general": "The crystal is relaxed with density functional theory in VASP, a plane-wave PAW code, using r²SCAN, a meta-GGA functional, with spin. DFT starts from a learned potential's guess (PET-MAD or PET-OMat) where that lies near the starting structure, and from the starting structure too where the guess goes far. A few collinear magnetic orders are tried wherever a moment survives, and the relaxation keeps the starting symmetry unless such an order lowers it. All this is at 0 K, for perfectly ordered crystals, without zero-point energy, spin–orbit coupling, a Hubbard U or long-range dispersion forces. VASP gives the energies, forces and stresses, and our own optimiser moves the atoms and the cell, with the stress corrected for the finite cutoff."}, "values": {"volume_Å3_per_atom": 8.92, "density_g_per_cm3": 4.42, "formation_energy_eV_per_atom": -1.41, "cohesive_energy_eV_per_atom": 5.54, "band_gap_eV": 3.07, "least_direct_gap_eV": 3.1, "magnetic_order": "antiferromagnetic", "net_spin_moment_μB_per_formula_unit": 0.0, "largest_atomic_spin_moment_μB": 1.67}, "structure": {"cell": {"a": 4.593, "c": 14.645}, "sites": [["Ni", "6b", 0, 0, 0], ["C", "6a", 0, 0, 0.25], ["O", "18e", 0.2797, 0, 0.25]], "relaxed_in": "r²SCAN", "starting_structure": "a measured one from the Crystallography Open Database", "before_relaxation": {"space_group": "R-3c", "cell": {"a": 4.612, "c": 14.735}, "sites": [["Ni", "6b", 0, 0, 0], ["C", "6a", 0, 0, 0.25], ["O", "18e", 0.2799, 0, 0.25]]}}, "measured": ["Measured at an unlisted temperature: a = 4.612 Å and c = 14.735 Å (Pertlik, Acta Crystallographica C, 1986; COD 9007712). The relaxed volume is 1.4% smaller. In the measured cell, the relaxed fractional coordinates put every atom within 0.01 Å of its measured place."], "notes_on_the_results": {"notes": ["Relaxed NiCO₃: space group R-3c, 10 atoms in the primitive cell, 8.92 Å³ per atom, 4.42 g/cm³", "Neighbours: Ni has 6 O at 2.07 Å [NiO₆ octahedron]. C has 3 O at 1.28 Å. O has 1 C at 1.28 Å and 2 Ni at 2.07 Å. The shortest Ni–Ni distance is 3.60 Å.", "Formation energy: −1.410 eV per atom, from ferromagnetic fcc Ni (space group Fm-3m), graphite (space group P6_3/mmc) and O₂ molecules.", "Cohesive energy: 5.54 eV per atom, from free atoms. The elements' own are Ni 4.63, C 7.61, O 2.81.", "Magnetism: antiferromagnetic, with no net moment. Spins are opposed in all of the Ni–Ni pairs at 3.60 Å and in none at 4.59 Å. The spins form alternating (001) layers, 2.4 Å apart. The moments within atomic spheres, whose radii are about 0.4 of each atom's shortest bond and so grow with it, are Ni ±1.67 μB.", "This is the lowest state found from seven collinear starts. On the structure relaxed from parallel spins, rougher runs with fewer k-points give the states these energies in meV per Ni, by the share of Ni–Ni pairs that are opposed: this order (all at 3.60 Å and none at 4.59 Å), −9.1; 2/3 at 3.60 Å and 2/3 at 4.59 Å, −6.1; half at 3.60 Å and none at 4.59 Å, −3.8; half at 3.60 Å and 2/3 at 4.59 Å, −3.0; parallel, 0. With the full k-points, and relaxed only where that promised a gain, this state lies 9.1 meV per Ni below parallel spins. This order promised next to none, so its structure is the one to which the parallel start relaxed. In the rougher runs, another order has nearly this one's energy, and a gap in r²SCAN that is about 0.4 eV narrower. The list leaves out further states, from −0.2 up.", "Band gap (r²SCAN): 3.07 eV, indirect, from a point near k = (0.2, 0.2, 1) to a point near k = (0.07, 0.36, 0.44). The least direct gap is 3.10 eV, at the zone-boundary point k = (0, 0.5, 1). Here k is in the reciprocal axes of the conventional cell."]}, "run_times": {"this_calculation": ["VASP, r²SCAN single point, 9 runs: from 77 s (10 atoms, 4×4×4 k-mesh, light settings) to 9.4 min (20 atoms, 32 k-points, spin-polarised, light settings) on 4 vCPUs (AMD EPYC), summing to 51 min.", "VASP, r²SCAN single point (10 atoms, 245 k-points, spin-polarised): 1.9 min on 16 vCPUs (AMD EPYC).", "The learned potential PET-OMat, finite-difference Hessian to precondition DFT's relaxation (10 atoms): 11 s on 4 vCPUs (AMD EPYC).", "VASP, r²SCAN relaxation (10 atoms, 4×4×4 k-mesh, spin-polarised, 2 steps): 90 s on 16 vCPUs (AMD EPYC).", "VASP, r²SCAN single point with band energies (10 atoms, 245 k-points, bands at 244 k-points, spin-polarised): 6.7 min on 16 vCPUs (AMD EPYC).", "Together these used 6.1 vCPU-hours."]}}